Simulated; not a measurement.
{"material": "amorphous SiO₂/largely crystalline HfO₂ with an oxide layer of 75% Ce and 25% Tc", "family": "dipole layers between amorphous silica and largely crystalline hafnia", "design": {"dopant": "Ce", "codopant": "Tc", "share": 25}, "added_cations_1e14_per_cm2": {"Ce": 5.44, "Tc": 1.81}, "method": "Learned potentials made this structure. NEP89 quenched the two films, and PET-MAD relaxed them, and then, with every mass set to 25 u, melted the middle of the stack at 5000 K, held it at 3200 K for 4.5 ps, cooled it to 1400 K in 9 ps and then to 100 K, and relaxed it. r²SCAN at 500 eV (PAW, Γ point, dipole correction) then relaxed it for up to 12 steps, towards 0.12 eV/Å. Atoms tagged 0 stayed where the potentials put them, and those tagged 2 moved as one body. The undoped stacks' and crystalline oxides' values were calculated beforehand in the DFT code, with the same PAW files. A threshold shift is the vacuum step of a blank, which is the same stack with a layer of HfO₂, less this stack's. In trials with Tc alone, no chain of bonds joined the silica to the hafnia in 8 of 11 cells. The shift of such a cell is that of two separate faces with the oxide between them, and not of a bonded gate stack.", "check_against_measurements": "This method missed its check: for six elements, differences between mean shifts were 0.32 V off, where 0.25 was allowed and predicting no change gives 0.44. That supports a large change's direction, and not its size. The other quantities are unchecked. No measured shift was compared for Ce. No measured shift was compared for Tc.", "limits": "There is no silicon channel, gate metal or fixed charge, and the layer was put at the interface by hand. The potentials have no explicit long-range electrostatics. PET-MAD's energies favour large dipoles more than r²SCAN's do, so it probably exaggerates differences between layers. The slab's free faces can set its gap. The melt's height is fixed by an assumed volume for each oxide, which the added thickness mostly repeats.", "note": "This is one small glass. Its step scatters from glass to glass by 0.6 to 1.2 V, depending on the layer, so only the mean of many is a prediction. A state's shares are as the DFT code divides it among the atoms, and another division would give other shares.", "zero_of_the_shifts": "The blank only adds HfO₂ to HfO₂, which should shift nothing, yet its vacuum step lies 0.26 ± 0.05 V from that of the stack with no layer, for an unknown cause. So the zero of these shifts is unsure by about that much, and those from the blank were mostly more negative than the measured ones.", "threshold_shift_of_all_cells_V": {"mean": -0.52, "standard_error": 0.061, "cells": 114, "mean_from_the_stack_with_no_layer": -0.253}, "left_out_of_the_mean_because": "the gap was under 0.2 eV", "r2SCAN": {"vacuum_step_hafnia_less_silica_eV": -0.361, "slab_gap_eV": 0.08, "highest_filled_state_shares": {"Si": 0.0, "O": 0.94, "Hf": 0.03, "Ce": 0.03, "Tc": 0.0}, "lowest_empty_state_shares": {"Si": 0.0, "O": 0.04, "Hf": 0.0, "Ce": 0.96, "Tc": 0.0}, "threshold_shift_V": -1.48, "largest_force_left_eV_per_angstrom": 0.111, "dopants": {"Ce": {"effective_coordination_number": 4.58, "oxygen_bond_angstrom": 2.212, "share_of_its_oxygens_on_Si": 0.24, "share_of_its_oxygens_on_Hf": 0.6}, "Tc": {"effective_coordination_number": 4.61, "oxygen_bond_angstrom": 1.789, "share_of_its_oxygens_on_Si": 0.0, "share_of_its_oxygens_on_Hf": 0.5}}, "Si_O_Si_bridges": 44, "oxygens_on_one_Si": 8, "O_O_bonds": 0}, "structure_from_the_learned_potentials": {"cell_angstrom": [10.5, 10.5, 30.0], "elements": "Si O O O O Si Si O O O Si O Si O O Si Si O Si Si O O O O O O O Si O O Si O O O O O O O Si O Si Si O O Si O Si O O O O Si O O O O Si O O O Si O O Si O O Si O O Si Si Si O O O O Hf O O Hf Hf O O O O O Hf O O O O O Hf O O O Hf O O O O O O Hf O O Hf Hf Hf O O O O O Hf O O Hf Hf Hf O O Hf O O Hf O O O O Hf Hf O O Hf O Hf O Hf Hf O Hf Hf O Ce Tc O O O O O O O O O Tc Ce O O O O O O Ce O Ce Ce Ce O O O", "tags": "111110100100100011010101010011010011110010011010100100100001111001011011112111211211121112121122212211112122121221111112222221212122112222122222111111111111111111111111111", "positions_angstrom": [[8.24, 2.84, 13.436], [6.509, 7.422, 11.785], [1.515, 8.159, 11.286], [6.748, 7.744, 14.597], [2.277, 1.482, 14.155], [1.683, 9.349, 5.762], [9.135, 6.9, 9.448], [3.358, 4.165, 8.358], [4.925, 0.256, 5.52], [8.387, 8.22, 10.074], [9.61, 0.079, 5.946], [5.833, 0.377, 7.987], [3.611, 1.366, 11.212], [0.012, 7.313, 8.638], [5.95, 8.423, 5.19], [5.747, 9.278, 8.256], [7.856, 2.524, 9.806], [3.419, 2.737, 12.104], [7.364, 8.308, 6.034], [6.55, 0.901, 11.701], [2.105, 6.207, 7.606], [0.942, 2.494, 11.999], [8.967, 1.576, 5.768], [9.373, 1.684, 13.295], [4.511, 8.769, 7.311], [5.815, 8.949, 9.83], [7.072, 8.589, 7.618], [4.584, 9.181, 5.717], [9.234, 2.198, 10.665], [2.609, 0.139, 11.523], [1.116, 0.447, 8.067], [4.966, 0.732, 11.802], [8.209, 4.13, 6.459], [3.106, 8.949, 5.039], [8.545, 6.605, 13.137], [2.006, 4.04, 14.028], [6.879, 1.294, 10.191], [7.248, 9.93, 11.895], [8.014, 2.541, 6.691], [8.266, 6.064, 8.359], [6.947, 6.826, 13.319], [0.682, 6.831, 7.234], [0.907, 7.991, 6.156], [0.024, 10.478, 11.67], [7.045, 8.671, 10.878], [1.533, 2.036, 8.052], [10.137, 1.554, 11.868], [8.243, 2.182, 8.262], [1.651, 5.629, 10.166], [2.145, 10.183, 7.074], [6.48, 2.259, 6.283], [1.342, 9.766, 11.013], [10.131, 0.107, 7.504], [10.202, 5.732, 6.578], [8.901, 4.137, 12.693], [7.892, 6.78, 5.865], [8.597, 5.654, 6.809], [3.987, 2.076, 7.092], [8.492, 9.428, 5.627], [9.257, 5.862, 10.676], [2.096, 2.722, 13.133], [4.094, 6.129, 9.543], [6.994, 3.879, 10.136], [5.31, 1.259, 6.724], [0.48, 10.253, 5.068], [3.589, 1.867, 9.672], [3.064, 2.584, 8.29], [1.248, 10.151, 9.448], [3.225, 6.151, 12.228], [2.675, 5.5, 8.925], [1.785, 6.52, 11.582], [9.47, 5.603, 12.27], [5.666, 8.3, 20.128], [5.342, 0.394, 19.337], [1.89, 9.237, 23.147], [3.857, 7.003, 15.423], [8.986, 1.42, 20.874], [0.165, 5.371, 21.437], [8.888, 9.237, 23.146], [4.121, 0.953, 14.973], [6.153, 3.214, 16.126], [3.64, 8.91, 24.96], [5.97, 1.133, 16.001], [1.067, 7.183, 14.901], [0.058, 0.002, 21.266], [1.886, 1.264, 22.946], [6.61, 9.586, 15.498], [2.098, 5.113, 16.534], [3.65, 5.187, 21.363], [5.389, 3.985, 23.146], [3.337, 7.774, 20.825], [8.89, 3.989, 23.149], [5.23, 6.393, 20.65], [9.018, 5.203, 19.334], [3.639, 1.218, 24.9], [0.138, 6.47, 24.91], [3.641, 10.35, 23.429], [8.497, 8.25, 19.803], [7.139, 6.469, 24.905], [1.89, 3.988, 23.144], [4.066, 3.528, 17.786], [7.111, 0.135, 21.281], [3.472, 2.611, 20.898], [3.811, 9.381, 19.721], [0.142, 3.659, 24.959], [4.394, 3.032, 15.032], [5.389, 7.764, 24.536], [0.138, 10.352, 23.43], [7.027, 9.573, 19.377], [7.138, 3.659, 24.961], [10.413, 10.267, 17.252], [0.138, 8.912, 24.959], [8.887, 1.265, 22.949], [6.646, 8.99, 17.411], [7.31, 4.272, 19.357], [2.261, 2.399, 18.9], [3.71, 0.194, 21.357], [1.913, 6.327, 20.854], [5.459, 1.673, 20.884], [8.888, 7.765, 24.536], [8.89, 6.516, 22.952], [3.64, 6.468, 24.908], [5.388, 2.513, 24.535], [5.387, 1.264, 22.949], [0.139, 1.218, 24.902], [1.756, 1.341, 20.731], [7.137, 8.91, 24.96], [1.871, 4.696, 19.568], [5.387, 6.512, 22.952], [6.359, 5.994, 18.864], [8.889, 2.513, 24.535], [1.888, 7.766, 24.539], [0.103, 2.46, 20.568], [7.128, 5.566, 21.259], [0.14, 5.104, 23.437], [5.39, 9.235, 23.144], [3.64, 5.102, 23.434], [7.14, 1.217, 24.906], [9.104, 6.506, 20.76], [7.14, 5.1, 23.434], [1.888, 6.516, 22.955], [1.889, 2.513, 24.532], [7.14, 10.351, 23.432], [3.639, 3.659, 24.959], [3.84, 5.318, 14.443], [0.784, 6.285, 16.29], [7.33, 3.071, 17.743], [5.577, 5.153, 16.094], [0.535, 5.956, 12.479], [8.349, 10.446, 15.305], [8.635, 0.445, 19.076], [3.922, 5.804, 19.041], [7.378, 2.662, 20.698], [3.114, 0.882, 16.624], [0.022, 2.586, 16.524], [3.444, 3.844, 19.418], [8.957, 1.253, 16.773], [5.984, 5.496, 13.169], [3.823, 8.454, 17.946], [0.43, 7.606, 20.351], [1.972, 10.264, 19.433], [5.296, 3.676, 19.958], [0.646, 7.357, 17.634], [5.376, 5.252, 10.939], [4.951, 9.801, 14.433], [5.054, 6.956, 17.299], [0.011, 9.28, 19.033], [2.062, 2.648, 16.603], [6.952, 2.128, 12.689], [7.776, 3.138, 14.939], [9.832, 5.466, 16.091]]}, "structure_after_r2SCAN": {"cell_angstrom": [10.5, 10.5, 30.0], "elements": "Si O O O O Si Si O O O Si O Si O O Si Si O Si Si O O O O O O O Si O O Si O O O O O O O Si O Si Si O O Si O Si O O O O Si O O O O Si O O O Si O O Si O O Si O O Si Si Si O O O O Hf O O Hf Hf O O O O O Hf O O O O O Hf O O O Hf O O O O O O Hf O O Hf Hf Hf O O O O O Hf O O Hf Hf Hf O O Hf O O Hf O O O O Hf Hf O O Hf O Hf O Hf Hf O Hf Hf O Ce Tc O O O O O O O O O Tc Ce O O O O O O Ce O Ce Ce Ce O O O", "tags": "111110100100100011010101010011010011110010011010100100100001111001011011112111211211121112121122212211112122121221111112222221212122112222122222111111111111111111111111111", "positions_angstrom": [[8.269, 2.829, 13.408], [6.481, 7.408, 11.78], [1.554, 8.137, 11.275], [6.776, 7.724, 14.599], [2.348, 1.474, 14.146], [1.683, 9.349, 5.762], [9.139, 6.89, 9.444], [3.358, 4.165, 8.358], [4.925, 0.256, 5.52], [8.373, 8.19, 10.08], [9.61, 0.079, 5.946], [5.833, 0.377, 7.987], [3.62, 1.344, 11.184], [0.012, 7.313, 8.638], [5.95, 8.423, 5.19], [5.747, 9.278, 8.256], [7.854, 2.521, 9.812], [3.425, 2.725, 12.052], [7.364, 8.308, 6.034], [6.559, 0.884, 11.696], [2.105, 6.207, 7.606], [0.956, 2.441, 11.998], [8.967, 1.576, 5.768], [9.379, 1.65, 13.29], [4.511, 8.769, 7.311], [5.804, 8.933, 9.827], [7.072, 8.589, 7.618], [4.584, 9.181, 5.717], [9.236, 2.177, 10.662], [2.627, 0.114, 11.5], [1.116, 0.447, 8.067], [4.976, 0.729, 11.775], [8.209, 4.13, 6.459], [3.106, 8.949, 5.039], [8.547, 6.594, 13.08], [2.035, 4.062, 13.919], [6.881, 1.289, 10.186], [7.265, 9.916, 11.872], [8.014, 2.541, 6.691], [8.266, 6.064, 8.359], [6.962, 6.826, 13.313], [0.682, 6.831, 7.234], [0.907, 7.991, 6.156], [0.032, 10.442, 11.661], [7.034, 8.657, 10.87], [1.533, 2.036, 8.052], [10.144, 1.518, 11.861], [8.243, 2.182, 8.262], [1.668, 5.619, 10.165], [2.145, 10.183, 7.074], [6.48, 2.259, 6.283], [1.355, 9.746, 11.002], [10.131, 0.107, 7.504], [10.202, 5.732, 6.578], [8.923, 4.118, 12.655], [7.892, 6.78, 5.865], [8.597, 5.654, 6.809], [3.987, 2.076, 7.092], [8.492, 9.428, 5.627], [9.283, 5.832, 10.647], [2.126, 2.699, 13.112], [4.119, 6.109, 9.551], [6.962, 3.87, 10.173], [5.31, 1.259, 6.724], [0.48, 10.253, 5.068], [3.602, 1.841, 9.645], [3.064, 2.584, 8.29], [1.252, 10.136, 9.439], [3.273, 6.106, 12.18], [2.675, 5.5, 8.925], [1.805, 6.507, 11.577], [9.488, 5.583, 12.241], [5.769, 8.226, 20.049], [5.436, 0.343, 19.313], [1.98, 9.186, 23.101], [3.879, 7.006, 15.464], [9.048, 1.335, 20.832], [0.281, 5.379, 21.377], [8.979, 9.186, 23.099], [4.256, 0.985, 14.887], [6.191, 3.241, 16.068], [3.73, 8.859, 24.913], [6.105, 1.139, 15.991], [1.252, 7.125, 14.688], [0.121, -0.084, 21.188], [1.976, 1.213, 22.899], [6.713, 9.6, 15.502], [1.902, 5.136, 16.487], [3.731, 5.106, 21.321], [5.479, 3.934, 23.099], [3.488, 7.721, 20.883], [8.98, 3.938, 23.102], [5.31, 6.337, 20.637], [9.107, 5.172, 19.272], [3.729, 1.167, 24.853], [0.228, 6.419, 24.864], [3.731, 10.298, 23.383], [8.643, 8.24, 19.743], [7.23, 6.418, 24.859], [1.981, 3.937, 23.098], [3.982, 3.516, 17.729], [7.214, 0.056, 21.225], [3.549, 2.571, 20.888], [3.93, 9.313, 19.743], [0.232, 3.608, 24.912], [4.583, 3.017, 14.814], [5.479, 7.713, 24.489], [0.228, 10.3, 23.384], [7.131, 9.523, 19.338], [7.228, 3.608, 24.914], [10.859, 11.005, 17.377], [0.229, 8.861, 24.912], [8.977, 1.214, 22.902], [6.639, 8.943, 17.387], [7.39, 4.256, 19.338], [2.313, 2.245, 18.942], [3.795, 0.168, 21.316], [2.044, 6.293, 20.781], [5.519, 1.637, 20.838], [8.979, 7.714, 24.49], [8.981, 6.465, 22.905], [3.731, 6.417, 24.861], [5.479, 2.462, 24.489], [5.477, 1.213, 22.903], [0.229, 1.167, 24.856], [1.823, 1.273, 20.738], [7.228, 8.859, 24.914], [1.927, 4.586, 19.536], [5.477, 6.461, 22.906], [6.399, 5.925, 18.844], [8.98, 2.462, 24.488], [1.978, 7.715, 24.493], [0.159, 2.393, 20.587], [7.24, 5.511, 21.209], [0.23, 5.052, 23.39], [5.48, 9.184, 23.097], [3.73, 5.051, 23.388], [7.23, 1.166, 24.86], [9.231, 6.477, 20.688], [7.23, 5.049, 23.387], [1.978, 6.465, 22.908], [1.98, 2.462, 24.485], [7.231, 10.3, 23.386], [3.729, 3.608, 24.913], [3.753, 5.288, 14.556], [0.71, 6.356, 16.087], [7.405, 3.088, 17.687], [5.547, 5.124, 16.101], [0.551, 5.935, 12.448], [8.51, 10.354, 15.476], [8.722, 0.38, 18.969], [3.914, 5.822, 19.06], [7.448, 2.594, 20.628], [3.318, 0.741, 16.557], [-0.072, 2.811, 16.276], [3.492, 3.781, 19.386], [8.962, 1.434, 16.756], [5.992, 5.483, 13.141], [3.78, 8.41, 17.988], [0.591, 7.528, 20.102], [2.047, 10.141, 19.471], [5.36, 3.636, 19.873], [0.485, 7.573, 17.326], [5.312, 5.274, 11.034], [5.164, 9.893, 14.284], [5.099, 6.971, 17.332], [0.15, 9.29, 18.915], [1.823, 2.14, 16.758], [6.975, 2.107, 12.68], [7.816, 3.158, 14.905], [9.73, 5.63, 15.762]]}, "run_times": ["melt and quench of 2 cells with the learned potential PET-MAD, 64 runs (171 atoms): 2,659 to 7,281 s each on 4 vCPUs (AMD EPYC, Intel Xeon).", "r²SCAN relaxation, 127 runs (171 atoms): 703 to 15,956 s each on 16 vCPUs (AMD EPYC, Intel Xeon).", "HSE06 single point, 4 runs (171 atoms): 905 to 3,491 s each on 16 vCPUs (AMD EPYC, Intel Xeon).", "r²SCAN relaxation, with no result as it passed its time limit: 21,604 s on 16 vCPUs (AMD EPYC)."]}